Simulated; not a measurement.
{"material": "I4₁md NbP(001) on C2/m CoGe(110)", "family": "joints between two conductors", "design": {"substrate": "CoGe", "film": "NbP", "fit": 1}, "method": "One abrupt interface between two stoichiometric slabs in vacuum, at 0 K, with the film strained to the substrate. Indices are on the axes of each space group's standard setting. Each crystal was relaxed beforehand in r²SCAN+rVV10 in VASP. The learned potential PET-MAD ranked its faces and endings, and with D3 chose the arrangement, and but for magnetic metals and some other magnets set the film's thinning and inner displacements and each slab's far face, which DFT holds as they are. On earlier builds of our DFT code (PAW, 480 eV, dipole correction), r²SCAN+rVV10 first relaxed up to 6 Å on each side of the interface, and the same atoms of each slab alone, for up to three pairs of endings. The reported pair is the one that then had the highest work of separation less the cost of its two cuts, which is the potential's less what the bare slabs gain in DFT. The (001) of NbP is cut with its metal outermost. Wherever its bare slab's outer plane isn't yet wholly of P, the method starts that slab again with its outer bilayer slid and turned over, so that each Nb lies over an atom of P in the next bilayer, and each P over one of Nb. The film is then joined to the substrate again. PET-MAD, with D3, tries 48 placings of the two relaxed slabs as rigid bodies, and r²SCAN+rVV10 relaxes the best. That cell ends 0.32 J/m² below the first, so it's reported, and its positions from the learned potential are that placing's. In the reported joined cell, NbP's outer plane is wholly of P. The other bare slab is the search's own, and may not be its lowest.", "check_against_measurements": {"summary": "The works were compared with published values for 30 pairs. The 6 pairs of solid elements, whose values rest on estimated surface energies, were 0.27 J/m² off (root mean square), but the 24 of a metal on a carbide, nitride or boride, mostly measured as liquid drops and then raised by 28% (the median by which the solid metals' calculated surface energies exceed their liquids' measured surface tensions), were 1.3 J/m² too high on average, and their differences hardly beat predicting none (1.15 against 1.26 J/m²). The work functions of 41 faces, nearly all of elements, were 0.31 eV off, and 0.11 eV too low on average. Works between other compounds, and the distance, are unchecked. About a fifth of the library was added after this comparison: most of its magnets, ordered alloys and semimetals, every crystal of over 24 atoms, and those with Pr, Nd or a noble gas.", "properties": {"work of separation": {"bar": "missed, with an error in a change of 1.18 J/m², against a bar of 0.45 and 1.44 for predicting no change", "least_change_taken_as_resolved": "1.45 J/m²"}, "contact potential": {"bar": "missed, with an error in a change of 0.41 eV, against a bar of 0.30 and 0.82 for predicting no change", "least_change_taken_as_resolved": "0.45 eV"}}}, "warnings": ["Nothing tests how far the two crystals would react in time, or whether this interface could be grown. Other faces, endings or oxygen contents can give very different values."], "caution": "Some of these results are doubtful; see the notes after them.", "substrate": {"formula": "CoGe", "space_group": "C2/m", "lattice_lengths_A": [11.555, 3.704, 4.861], "face": "(110)", "cells_in_the_ending": 1, "outer_planes_before_relaxing": "CoGe, Co₂ at 0.7 Å, CoGe at 1.4 Å, Ge at 2.2 Å", "on_the_relaxed_bare_face": "each element's outermost atom lies at a depth of 0.0 Å for Ge and 0.1 Å for Co", "bare_work_function_eV": 4.89}, "film": {"formula": "NbP", "space_group": "I4_1md", "lattice_lengths_A": [3.334, 3.334, 11.399], "face": "(001)", "cells_in_the_ending": 1, "outer_planes_before_relaxing": "Nb, P at 0.9 Å, Nb at 2.8 Å", "on_the_relaxed_bare_face": "each element's outermost atom lies at a depth of 0.0 Å for P and 0.8 Å for Nb", "note": "The lattice lengths are the unstrained crystal's, and the bare levels the strained film's.", "bare_work_function_eV": 4.59}, "fit": "5 cells of NbP(001) on 2 of CoGe(110), with [1-10] along [001], in 58.2 Å² and 114 atoms; the film is strained by +4.7% and +0.1% in the plane and −2.0% along its normal", "values": {"work_of_separation_J_per_m2": 2.86, "shortest_distance_across_A": 2.1, "contact_potential_eV": -0.3}, "standard_errors": {}, "definitions": {"work_of_separation_J_per_m2": "The energy to part the interface into two relaxed slabs, with the film still strained.", "shortest_distance_across_A": "The shortest distance between an atom of the substrate and one of the film.", "contact_potential_eV": "The film's work function less the substrate's, on the bare faces that join."}, "search": ["the learned potential PET-MAD, with D3's dispersion, relaxed 30 placings of 3 pairs of endings, and has a work of separation of 4.05 J/m² for the first joined cell, against its own bare slabs", "CoGe ends, before relaxing and in one cell of its face, in CoGe, Co₂ at 0.7 Å, CoGe at 1.4 Å, Ge at 2.2 Å", "NbP ends, before relaxing and in one cell of its face, in Nb, P at 0.9 Å, Nb at 2.8 Å"], "other_endings": ["ranked 0.52 J/m² behind, before the first pair was started again, was the pair with CoGe ending in Ge, CoGe at 0.8 Å, Co₂ at 1.5 Å, CoGe at 2.2 Å", "ranked 0.78 J/m² behind, before the first pair was started again, was the pair with CoGe ending in Ge, Ge at 0.5 Å, CoGe at 1.3 Å, Co₂ at 2.0 Å", "only the first pair of endings was started again, so the others' values aren't given"], "bonding": "shortest distance across 2.10 Å (P–Co, the film's atom first); contacts within 1.17 times their covalent radii and 0.7 Å of both atoms' shortest: P–Co 20.6 per nm² at 2.10–2.54 Å, P–Ge 3.4 per nm² at 2.57–2.61 Å, Nb–Co 8.6 per nm² at 2.72–2.73 Å, Nb–Ge 3.4 per nm² at 2.82–2.87 Å", "structure": {"cell_A": [[4.861, 0.0, 0.0], [-1.921, 11.981, 0.0], [0.0, 0.0, 40.32]], "symbols": "Ge Ge Co Ge Co Co Ge Co Ge Ge Co Ge Co Co Ge Co Ge Ge Co Ge Co Co Ge Co Ge Ge Co Ge Co Co Ge Co Ge Ge Co Ge Co Co Ge Co Ge Ge Co Ge Co Co Ge Co Ge Ge Co Ge Co Co Ge Co Ge Ge Co Ge Co Co Ge Co P Nb P Nb P Nb P Nb P Nb P Nb P Nb P Nb P Nb P Nb P Nb P Nb P Nb P Nb P Nb P Nb P Nb P Nb P Nb P Nb P Nb P Nb P Nb P Nb P Nb", "substrate_atoms": 64, "positions_from_the_learned_potential_A": [[0.25, 2.85, 6.74], [2.25, 0.93, 7.29], [0.32, 4.78, 8.14], [2.74, 4.61, 8.29], [3.89, 2.55, 8.7], [1.5, 2.61, 8.76], [0.29, 0.63, 9.45], [2.73, 0.48, 9.58], [0.25, 3.84, 10.3], [2.68, 2.43, 10.79], [0.24, 5.82, 11.61], [2.66, 5.69, 11.7], [3.9, 3.7, 12.31], [1.47, 3.7, 12.31], [0.27, 1.71, 12.96], [2.69, 1.57, 13.01], [0.27, 5.03, 13.83], [2.67, 3.52, 14.32], [1.21, 0.99, 15.15], [3.63, 0.85, 15.18], [3.9, 4.86, 15.83], [1.46, 4.84, 15.84], [0.26, 2.85, 16.53], [2.7, 2.72, 16.54], [1.26, 0.23, 17.36], [2.68, 4.75, 17.8], [1.22, 2.2, 18.71], [3.66, 1.97, 18.88], [0.02, 0.0, 19.3], [2.43, 0.03, 19.33], [0.26, 4.09, 19.97], [2.68, 3.89, 19.87], [-0.71, 8.84, 6.74], [1.29, 6.92, 7.29], [-0.64, 10.77, 8.14], [1.78, 10.6, 8.29], [2.93, 8.54, 8.7], [0.54, 8.6, 8.76], [-0.67, 6.62, 9.45], [1.77, 6.48, 9.58], [-0.71, 9.84, 10.3], [1.72, 8.42, 10.79], [-0.72, 11.81, 11.61], [1.7, 11.68, 11.7], [2.94, 9.69, 12.31], [0.51, 9.69, 12.31], [-0.69, 7.7, 12.96], [1.73, 7.56, 13.01], [-0.69, 11.02, 13.83], [1.71, 9.51, 14.32], [0.25, 6.98, 15.15], [2.67, 6.84, 15.18], [2.94, 10.85, 15.83], [0.5, 10.83, 15.84], [-0.7, 8.85, 16.53], [1.74, 8.71, 16.54], [0.3, 6.22, 17.36], [1.72, 10.74, 17.8], [0.26, 8.19, 18.71], [2.7, 7.96, 18.88], [-0.94, 6.0, 19.3], [1.47, 6.02, 19.33], [-0.7, 10.08, 19.97], [1.71, 9.88, 19.87], [2.29, 6.94, 33.58], [-0.14, 6.94, 32.75], [3.55, 8.13, 30.81], [1.12, 8.13, 29.87], [-0.14, 6.94, 28.02], [2.29, 6.94, 27.12], [3.46, 5.74, 25.22], [1.03, 5.74, 24.38], [1.23, 10.53, 21.74], [1.13, 8.13, 22.54], [2.08, 2.14, 33.58], [4.51, 2.14, 32.75], [3.35, 3.34, 30.81], [0.92, 3.34, 29.87], [-0.34, 2.14, 28.02], [2.09, 2.14, 27.12], [3.25, 0.94, 25.22], [0.82, 0.95, 24.38], [1.03, 5.74, 21.74], [3.46, 5.74, 22.54], [-0.24, 4.54, 33.58], [2.18, 4.54, 32.75], [1.02, 5.74, 30.81], [3.45, 5.74, 29.87], [2.19, 4.54, 28.02], [-0.24, 4.54, 27.12], [0.92, 3.34, 25.22], [3.35, 3.34, 24.38], [-1.3, 8.13, 21.74], [3.25, 0.94, 22.54], [-0.04, 9.33, 33.58], [2.39, 9.33, 32.75], [1.23, 10.53, 30.81], [-1.2, 10.53, 29.87], [2.39, 9.33, 28.02], [-0.04, 9.33, 27.12], [1.13, 8.13, 25.22], [-1.3, 8.13, 24.38], [3.36, 3.34, 21.74], [0.93, 3.34, 22.54], [2.49, 11.73, 33.58], [0.06, 11.73, 32.75], [0.82, 0.95, 30.81], [3.25, 0.95, 29.87], [0.06, 11.73, 28.02], [2.5, 11.73, 27.12], [-1.2, 10.53, 25.22], [1.23, 10.53, 24.38], [0.82, 0.94, 21.74], [-1.2, 10.53, 22.54]], "relaxed_positions_A": [[0.25, 2.85, 6.74], [2.25, 0.93, 7.29], [0.32, 4.78, 8.14], [2.74, 4.61, 8.29], [3.89, 2.55, 8.7], [1.5, 2.61, 8.76], [0.29, 0.63, 9.45], [2.73, 0.48, 9.58], [0.25, 3.84, 10.3], [2.68, 2.43, 10.79], [0.24, 5.82, 11.61], [2.66, 5.69, 11.7], [3.9, 3.7, 12.31], [1.47, 3.7, 12.31], [0.27, 1.71, 12.96], [2.69, 1.57, 13.01], [0.27, 5.03, 13.83], [2.67, 3.52, 14.32], [1.18, 0.98, 15.2], [3.61, 0.86, 15.21], [3.87, 4.82, 15.9], [1.44, 4.79, 15.86], [0.25, 2.81, 16.54], [2.66, 2.69, 16.63], [1.15, 0.12, 17.5], [2.61, 4.85, 17.86], [0.98, 2.03, 18.91], [3.37, 1.7, 18.69], [-0.26, -0.2, 19.5], [2.16, -0.13, 19.85], [-0.09, 3.94, 19.56], [2.33, 4.22, 20.01], [-0.71, 8.84, 6.74], [1.29, 6.92, 7.29], [-0.64, 10.77, 8.14], [1.78, 10.6, 8.29], [2.93, 8.54, 8.7], [0.54, 8.6, 8.76], [-0.67, 6.62, 9.45], [1.77, 6.48, 9.58], [-0.71, 9.84, 10.3], [1.72, 8.42, 10.79], [-0.72, 11.81, 11.61], [1.7, 11.68, 11.7], [2.94, 9.69, 12.31], [0.51, 9.69, 12.31], [-0.69, 7.7, 12.96], [1.73, 7.56, 13.01], [-0.69, 11.02, 13.83], [1.71, 9.51, 14.32], [0.24, 6.92, 15.16], [2.65, 6.76, 15.13], [2.93, 10.85, 15.85], [0.51, 10.88, 15.87], [-0.63, 8.85, 16.22], [1.81, 8.67, 16.38], [0.27, 6.07, 17.45], [1.6, 10.52, 17.88], [0.42, 8.18, 18.35], [2.9, 7.81, 18.21], [-0.53, 6.26, 19.78], [1.93, 6.69, 19.9], [-0.64, 9.81, 19.44], [2.06, 9.23, 19.99], [2.12, 6.79, 33.19], [-0.31, 6.79, 32.37], [3.39, 7.99, 30.43], [0.96, 7.99, 29.48], [-0.3, 6.79, 27.63], [2.13, 6.79, 26.73], [3.31, 5.61, 24.84], [0.88, 5.6, 23.99], [1.08, 10.46, 21.4], [0.82, 7.96, 22.06], [1.92, 2.0, 33.19], [4.35, 2.0, 32.37], [3.19, 3.2, 30.43], [0.76, 3.2, 29.48], [-0.51, 2.0, 27.63], [1.93, 2.0, 26.73], [3.11, 0.8, 24.84], [0.68, 0.77, 23.99], [0.85, 5.51, 21.35], [3.28, 5.55, 22.19], [-0.41, 4.4, 33.19], [2.02, 4.39, 32.37], [0.86, 5.59, 30.43], [3.29, 5.59, 29.48], [2.03, 4.39, 27.63], [-0.4, 4.39, 26.73], [0.77, 3.19, 24.84], [3.21, 3.21, 24.07], [-1.58, 7.9, 21.26], [3.2, 0.81, 22.19], [-0.2, 9.19, 33.19], [2.22, 9.19, 32.37], [1.06, 10.38, 30.43], [-1.37, 10.38, 29.48], [2.23, 9.19, 27.63], [-0.2, 9.19, 26.73], [0.92, 7.99, 24.8], [-1.52, 7.98, 23.94], [3.27, 3.11, 21.52], [0.8, 3.12, 22.16], [2.33, 11.58, 33.19], [-0.1, 11.58, 32.37], [0.65, 0.8, 30.43], [3.09, 0.8, 29.48], [-0.1, 11.58, 27.63], [2.33, 11.58, 26.73], [-1.37, 10.36, 24.81], [1.06, 10.37, 23.99], [0.75, 0.88, 21.16], [-1.36, 10.43, 22.1]], "largest_force_eV_per_A": 0.038}, "notes_on_the_results": {"warnings": ["The joined cell has rearranged, moving an atom of Nb in NbP by 2.1 Å, and another search could end elsewhere.", "Alone, the slab of NbP has rearranged, moving an atom of Nb by 2.0 Å, much as in the joined cell. Its bare levels are that slab's, and the work is measured against it.", "The new slab is one more start, and not a search of the face's reconstructions, and the second joined cell is one more placing. A lower joined cell would have a higher work, and could have another line-up and dipole. The comparison with measurements had each search's own bare slabs and joined cell, so it doesn't test a work that is found this way.", "The pairs of endings were ranked before this one was started again, and another could come first if it were too. The standard errors don't allow for that, or for a tie between endings."]}, "run_times": ["structure search with the learned potential PET-MAD and D3 (114 atoms): 370 s on 16 vCPUs (AMD EPYC).", "r²SCAN+rVV10 relaxation of a slab in our DFT code, 7 runs (50 to 114 atoms): 47 to 350 s each on 16 vCPUs (AMD EPYC, Intel Xeon).", "r²SCAN+rVV10 single point of a slab in our DFT code, 3 runs (114 atoms): 193 to 240 s each on 60 vCPUs (Intel Xeon).", "r²SCAN+rVV10 single point of a slab in our DFT code, 4 runs (50 to 64 atoms): 72 to 206 s each on 16 vCPUs (AMD EPYC, Intel Xeon).", "r²SCAN+rVV10 single point of a slab in our DFT code, 2 runs (114 atoms): 178 to 447 s each on 32 vCPUs (AMD EPYC).", "r²SCAN+rVV10 single point of a slab in our DFT code, 3 runs (50 to 64 atoms): 59 to 89 s each on 16 vCPUs (AMD EPYC, Intel Xeon).", "r²SCAN+rVV10 relaxation of a slab in our DFT code (50 atoms): 179 s on 8 vCPUs (AMD EPYC).", "search of a film's placings with the learned potential PET-MAD and D3 (114 atoms): 88 s on 16 vCPUs (AMD EPYC).", "r²SCAN+rVV10 relaxation of a slab in our DFT code (114 atoms): 899 s on 16 vCPUs (Intel Xeon)."]}